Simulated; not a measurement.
{"material": "NiZn with Co on 1 of 10 Ni sites and Al on 5 of 10 Zn sites", "family": "alloyed compounds of solder joints and wire bonds", "design": {"compound": "NiZn", "pad_additive": "Co", "pad_percent": 10, "solder_additive": "Al", "solder_percent": 50}, "formula": "Ni9CoZn5Al5", "started_from": "a measured structure of the plain compound (Metallwirtschaft, Metallwissenschaft, Metalltechnik 15, 655, 1936; Crystallography Open Database 1538139)", "space_group_of_that_start": "P4/mmm", "method": "r²SCAN, at 0 K, with the cell and atoms relaxed and without spin–orbit coupling", "check_against_measurements": {"summary": "For plain compounds the change of volume passed its check against diffraction, where differences between two missed by 1.6 percentage points (root mean square, 106 crystals), or 2.1 for those of Fe and Co (19). So did an additive's effect on it in alloys without Fe or Co, missing by 0.8 in 10 series. The heat was compared with calorimetry on 52 crystals, and on 11 additions, whose effects it missed by 3.7 kJ for each mole of atoms, against a bar of 2.5, and the energy above rivals is unchecked.", "properties": {"change of volume": {"bar": "missed, with an error in an additive's effect of 1.01 percentage points in alloys with Fe or Co, the only ones that missed, against a bar of 1 and 1.7 for predicting no change", "least_change_taken_as_resolved": "2.2 percentage points"}, "heat of reaction": {"bar": "missed, with an error in a change of 11 kJ for each mole of atoms, against a bar of 8 and 27 for predicting no change", "least_change_taken_as_resolved": "11.1 kJ/mol of atoms"}}}, "warnings": "The compound is in the lowest of the ordered structures that were tried, which isn't always the one that is known, and it may form only when hot or under pressure. Most measured compounds of Cu, Ni, Fe and Co give out more heat than is calculated, so a positive heat needn't mean that one doesn't form. The rivals are the elements and a list of binary compounds, calculated in the same way, with no solid solutions or ternary compounds. Phonons aren't tested.", "volume_change_on_forming_from_the_solid_elements_percent": -9.2, "heat_of_formation_kJ_per_mole_of_atoms": -43.01, "energy_above_its_rivals_kJ_per_mole_of_atoms": 0.56, "rivals_lowest_mixture_by_shares_of_the_atoms": {"CoAl": 0.1, "NiAl": 0.4, "NiZn": 0.5}, "largest_move_of_an_atom_on_relaxing_angstrom": 0.05, "largest_strain_of_the_cells_shape_percent": 8.7, "passes_the_test_of_stability": true, "test_of_stability": "On relaxing, no atom moves by over 0.6 Å and the cell's shape strains by at most 12%. The crystal also lies at most 5 kJ for each mole of atoms above its rivals, or, if the compound without additives already lies above its own rivals, at most 5 kJ more than that.", "volume_cubic_angstrom_per_atom": 11.667, "density_g_per_cm3": 7.465, "structure_before_relaxing": {"cell_angstrom": [[6.3197, 0.0, 0.0], [3.1598, 6.0543, 0.0], [3.1598, -0.0, 6.0543]], "symbols": ["Co", "Al", "Ni", "Al", "Ni", "Zn", "Ni", "Zn", "Ni", "Al", "Ni", "Al", "Ni", "Al", "Ni", "Zn", "Ni", "Zn", "Ni", "Zn"], "fractional_positions": [[0.5, 0.0, 0.0], [0.55, 0.3, 0.1], [0.0, 0.0, 0.0], [0.05, 0.3, 0.1], [0.7, 0.2, 0.4], [0.75, 0.5, 0.5], [0.2, 0.2, 0.4], [0.25, 0.5, 0.5], [0.9, 0.4, 0.8], [0.95, 0.7, 0.9], [0.4, 0.4, 0.8], [0.45, 0.7, 0.9], [0.6, 0.6, 0.2], [0.65, 0.9, 0.3], [0.1, 0.6, 0.2], [0.15, 0.9, 0.3], [0.8, 0.8, 0.6], [0.85, 0.1, 0.7], [0.3, 0.8, 0.6], [0.35, 0.1, 0.7]]}, "structure_after_relaxing": {"cell_angstrom": [[5.7828, -0.0002, 0.0007], [2.8908, 6.3501, 0.0061], [2.891, 0.0057, 6.3545]], "symbols": ["Co", "Al", "Ni", "Al", "Ni", "Zn", "Ni", "Zn", "Ni", "Al", "Ni", "Al", "Ni", "Al", "Ni", "Zn", "Ni", "Zn", "Ni", "Zn"], "fractional_positions": [[0.50164, -0.00065, 0.00102], [0.54932, 0.2996, 0.09996], [-0.00269, -0.00084, 0.00162], [0.05153, 0.29788, 0.10102], [0.69988, 0.20013, 0.39561], [0.75063, 0.49796, 0.50077], [0.2038, 0.19966, 0.39788], [0.24998, 0.50048, 0.49992], [0.8965, 0.40185, 0.80505], [0.94942, 0.70095, 0.89797], [0.39479, 0.40503, 0.80567], [0.4503, 0.70178, 0.89974], [0.60611, 0.59707, 0.19565], [0.64851, 0.9, 0.30059], [0.09952, 0.60001, 0.19616], [0.15071, 0.89918, 0.30131], [0.79851, 0.79894, 0.59923], [0.84973, 0.10062, 0.69815], [0.30196, 0.79873, 0.60224], [0.34984, 0.10161, 0.70044]]}, "additives_sites": "One ordered arrangement, the lowest that the learned potential PET-MAD found on relaxing candidates. It also gave the starting volume.", "moments_from_a_parallel_start_bohr_magnetons": [1.22, -0.01, 0.18, -0.01, 0.14, -0.0, 0.17, -0.0, 0.12, -0.01, 0.17, -0.01, 0.17, -0.01, 0.12, -0.01, 0.18, -0.01, 0.14, -0.01], "run_times": ["search of arrangements with the learned potential PET-MAD (20 atoms): 95 s on 16 vCPUs (AMD EPYC).", "r²SCAN relaxation of the cell (20 atoms): 3,599 s on 16 vCPUs (Intel Xeon).", "r²SCAN relaxation of the cell (20 atoms): 1,055 s on 60 vCPUs (Intel Xeon)."]}